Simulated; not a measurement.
{"formula": "Ta5VMn4", "space_group": "P4/mmm", "property": "Bader charges", "method": {"name": "r²SCAN, with Bader's analysis of the density", "program": "our DFT code", "known_error": "In our tests on over 100 crystals, our DFT code's and VASP's mean charges of an element differed by 0.01 e in the median, and by about 0.3 e at most, in perchlorates, where our DFT code's match a calculation with all the electrons."}, "notes": ["Sites are numbered by element in the order of the structure's list, and are given only where an element's atoms differ by 0.05 e or more.", "A Bader charge is not an oxidation state: in a salt it's usually smaller, and in an alloy it also counts how the atoms share the space.", "Our own script averages the atoms' charges, and gives any maximum of the density on a bond between two like atoms of a non-metal or metalloid to those atoms.", "Electrons between the atoms, as in an electride, count as an atom's unless the density has a maximum there.", "The values leave out spin–orbit coupling.", "The remaining notes are on the crystal's structure and ground state.", "r²SCAN can give a metal moments that are too large, or that the real one lacks, and can choose the wrong order."], "structure": {"cell": {"a": 3.055, "c": 15.477}, "sites": [["Ta", "1a", 0, 0, 0], ["Ta", "2g", 0, 0, 0.1964], ["Ta", "2g", 0, 0, 0.3927], ["V", "1d", 0.5, 0.5, 0.5], ["Mn", "2h", 0.5, 0.5, 0.0981], ["Mn", "2h", 0.5, 0.5, 0.2945]], "relaxed_in": "r²SCAN", "starting_structure": "a calculated one from the Alexandria database"}, "values": {"mean_charges_e": {"Ta": 0.53, "V": 0.31, "Mn": -0.74}, "charges_of_unlike_sites_e": {"Ta1": 0.74, "Ta2": 0.73, "Ta3": 0.23}, "mean_basin_volumes_Å3": {"Ta": 15.4, "V": 12.2, "Mn": 13.9}}, "ground_state": {"method": "r²SCAN", "program": "our DFT code", "energy_above_hull_meV_per_atom": 32, "magnetic_order": "antiferromagnetic"}, "run_times": {"this_property": ["Our DFT code, r²SCAN single point with Bader charges (20 atoms, 324 k-points, spin-polarised): 49 s on 16 vCPUs (AMD EPYC)."]}}